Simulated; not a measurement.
{"formula": "ZnP4", "space_group": "P4_12_12", "property": "point defect", "of": {"defect": "Ge on P's site", "site": ["P", "8b", 0.0748, 0.6813, 0.799]}, "method": {"name": "HSE06 supercell at one k-point, with the atoms held where r²SCAN left them after a search in PBEsol, and corrected for its size", "program": "VASP 6.6.1, with our DFT code for the band gap and the permittivities, and pydefect 0.10.1 for the correction"}, "notes": ["Charges from +1 to −1 were calculated, in a supercell of 80 atoms whose images lie 10.0 Å apart. There, at one mean-value k-point, away from Γ, VASP relaxed nine defect structures with PBEsol, and then, with r²SCAN, the best at each charge that the defect held. A relaxation stops, often at its first step in the second functional, once it is predicted to gain under 4 meV more in the first or 8 meV in the second, and that gain is counted. One that runs out of steps may have up to 50 meV left. The size correction (after Kumagai and Oba) uses a static permittivity of 18 to 76 by axis. Of two sites it is on the one that is lowest at a charge of −1, by 0.37 eV in PBEsol. Its other charges were started only there, and on another site its levels may differ.", "Only the nearest neighbours are listed, so longer bonds may be left out.", "A shallow level's depth isn't the hybrid's own, since the model takes its mass and permittivity from the study in r²SCAN.", "The remaining notes are on the crystal's structure and ground state.", "The gap in r²SCAN is typically 20 to 30% too narrow, by our tests."], "caution": "Some of these results are doubtful; see the notes after them.", "values": {"host_band_gap_eV": 1.55, "stable_charges": [0, -1], "transition_levels": [{"charges": "0/-1", "above_valence_band_eV": 0.01, "below_conduction_band_eV": 1.54, "kind": "shallow acceptor"}]}, "structure": {"cell": {"a": 5.021, "c": 14.531}, "sites": [["Zn", "4a", 0.1969, 0.1969, 0], ["P", "8b", 0.0122, 0.8988, 0.1251], ["P", "8b", 0.0748, 0.6813, 0.799]], "relaxed_in": "r²SCAN", "starting_structure": "a calculated one from the Materials Project"}, "ground_state": {"method": "r²SCAN", "program": "our DFT code", "energy_above_hull_meV_per_atom": 49, "magnetic_order": "none"}, "notes_on_the_results": {"notes": ["VASP then ran HSE06 on two of the defect's structures and on the perfect cell, with the atoms held. Those are the states that were stable in r²SCAN or might become so, and the hybrid hasn't tested any other charge. The valence-band top is the perfect cell's highest level, moved by r²SCAN's step from its k-point to the true top, and the gap of 1.6 eV is HSE06's by our DFT code.", "As the Fermi level rises through the gap, the defect's charge goes from 0 to −1. (0/−1) is shallow: no deeper state of its hole was found, and a hydrogen-like model with a calculated band mass of 2 free-electron masses binds it by roughly 0.012 eV. No positive state was found to be stable in the gap.", "Counting from the valence-band top, the study from r²SCAN's energies, in the same gap, has (0/−1) shallow, about 0.012 eV from the valence-band top by a hydrogen-like model.", "At a charge of −1, it has 3 P at 2.32 to 2.36 Å and 1 Zn at 2.53 Å, where P had 3 P at 2.18 to 2.24 Å.", "In HSE06 some of the charge is in a band at a charge of 0, so that state is left out.", "These further numbers aren't settled. A state at a charge of 0 isn't counted, since some of the charge is in a band. If it is counted, then by HSE06's own states, at 0 and −1, (0/−1) lies 0.05 eV above the valence-band top. The energy of so spread a hole depends on the cell. At its one k-point, the perfect crystal's highest filled level lies 0.09 eV below the valence-band top, and the hole gains up to 0.09 eV by exchange with itself."], "on_the_method": {"known_error": "Only two deep acceptors' levels were checked, which were 0.06 and 0.13 eV deeper than measured."}}, "run_times": {"this_property": ["Our DFT code, r²SCAN single point (20 atoms, 32 k-points): 12 s on 4 vCPUs (AMD EPYC).", "Our DFT code, HSE06 single point with band energies (20 atoms, 50 k-points, bands at 4 k-points): 4.1 min on 16 vCPUs (AMD EPYC).", "Our DFT code, r²SCAN single point with band energies (20 atoms, 50 k-points, bands at 4 k-points): 13 s on 4 vCPUs (AMD EPYC).", "Our DFT code, r²SCAN DFPT Γ-point phonons, permittivity and Born charges with their ground state (20 atoms, 72 k-points, further k-points of its own for the field's response): 92 s on 16 vCPUs (AMD EPYC).", "Our DFT code, r²SCAN DFPT Γ-point phonons with their ground state (20 atoms, 256 k-points): 2.6 min on 16 vCPUs (AMD EPYC).", "pydefect, finite-size charge corrections, 9 runs: 3 to 4 s each on 4 vCPUs (AMD EPYC), summing to 30 s.", "Its runs, timed or not, include those on the perfect crystal, and the semilocal search for the defect's structures."]}}